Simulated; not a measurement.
{"formula": "Ge4TeSe3", "space_group": "R3m", "property": "self-trapping of a carrier as a small polaron", "of": {"carrier": "electron"}, "method": {"name": "r²SCAN+rVV10 supercell at one k-point, searched from several distortions in PBEsol, with the carrier's self-interaction avoided by taking its energy from an orbital of the distorted, neutral cell and its forces from a run with a twentieth of it, and corrected for the cell's size", "program": "VASP 6.6.1, with our DFT code for the permittivities, and pydefect 0.10.1 for the correction", "known_error": "In 34 cases in oxides and halides, of which only three were free holes, it agreed with measurement on whether a carrier traps itself."}, "notes": ["The values leave out spin–orbit coupling.", "The remaining notes are on the crystal's structure and ground state.", "The ground state's two gaps alone don't show whether spin–orbit coupling has inverted the bands.", "With spin–orbit coupling a gap in r²SCAN+rVV10 is usually too narrow, unless the bands are inverted, so it needn't be nearer the real one than the gap without."], "caution": "Some of these results are doubtful; see the notes after them.", "structure": {"cell": {"a": 7.955, "c": 10.702}, "sites": [["Ge", "3a", 0, 0, 0], ["Ge", "9b", 0.1599, 0.8401, 0.3338], ["Te", "3a", 0, 0, 0.5296], ["Se", "9b", 0.1672, 0.8328, 0.8763]], "relaxed_in": "r²SCAN+rVV10", "starting_structure": "an ordered model of a disordered alloy, made by putting other elements into a structure from the Materials Project or the Crystallography Open Database and relaxing it with the learned potential PET-OMat"}, "values": {"trapping_energy_eV": null}, "ground_state": {"method": "r²SCAN+rVV10", "program": "our DFT code", "energy_above_hull_meV_per_atom": 65, "magnetic_order": "none"}, "notes_on_the_results": {"notes": ["The supercell has 48 atoms, and its images lie 9.9 Å apart. In that cell, at one mean-value k-point, away from Γ, VASP relaxed four starting distortions with PBEsol. In r²SCAN+rVV10, at that k-point, the undistorted cell's lowest empty orbital is 70% on Ge, 25% on Se and 5% on Te, counting only what lies within spheres about the atoms, which would miss much of it if it is s-like. The electron's level is the energy of the lowest empty orbital of the distorted, neutral cell.", "Self-trapping energy: not settled, since from one starting structure its level reached the other band edge, which a semilocal gap puts too near, and the method can't follow it there.", "No starting structure that finished left the electron localised.", "The remaining notes are on the crystal's structure and ground state.", "In r²SCAN+rVV10, a gap as narrow as this crystal's is often half the real one, or less."]}, "run_times": {"this_property": ["Our DFT code, r²SCAN single point, 2 runs (8 atoms): 5 s (54 k-points) and 8 s (200 k-points) on 4 vCPUs (AMD EPYC).", "Our DFT code, r²SCAN single point with band energies, 4 runs (8 atoms, 112 k-points): from 7 s (bands at 27 k-points) to 14 s (bands at 101 k-points) on 4 vCPUs (AMD EPYC), summing to 36 s.", "Our DFT code, r²SCAN DFPT permittivity and Born charges with their ground state (8 atoms, 50 k-points): 2.8 min on 4 vCPUs (AMD EPYC).", "Our DFT code, r²SCAN DFPT Γ-point phonons with their ground state (8 atoms, 50 k-points): 23 s on 16 vCPUs (AMD EPYC)."]}}